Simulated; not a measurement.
{"formula": "Zr2Pt2GaSb", "space_group": "I-42d", "property": "point defect", "of": {"defect": "Se on Sb's site"}, "method": {"name": "HSE06 supercell at one k-point, with the atoms held where r²SCAN left them after a search in PBEsol, and corrected for its size", "program": "VASP 6.6.1, with our DFT code for the band gap and the permittivities, and pydefect 0.10.1 for the correction"}, "notes": ["Charges from +1 to −1 were calculated, in a supercell of 60 atoms whose images lie 11.8 Å apart. There, at one mean-value k-point, away from Γ, VASP relaxed ten defect structures with PBEsol, and then, with r²SCAN, the best at each charge that the defect held. A relaxation stops, often at its first step in the second functional, once it is predicted to gain under 4 meV more in the first or 8 meV in the second, and that gain is counted. One that runs out of steps may have up to 50 meV left. The size correction (after Kumagai and Oba) uses a static permittivity of 20.", "Only the nearest neighbours are listed, so longer bonds may be left out.", "The remaining notes are on the crystal's structure and ground state.", "In an intermetallic compound, boride, carbide or silicide of a transition metal, the gap in r²SCAN can be too wide as well as too narrow.", "With spin–orbit coupling a gap in r²SCAN is usually too narrow, so it needn't be nearer the real one than the gap without."], "caution": "Some of these results are doubtful; see the notes after them.", "structure": {"cell": {"a": 6.292, "c": 12.567}, "sites": [["Zr", "8c", 0, 0, 0.2446], ["Pt", "8d", 0.2443, 0.25, 0.125], ["Ga", "4a", 0, 0, 0], ["Sb", "4b", 0, 0, 0.5]], "relaxed_in": "r²SCAN", "starting_structure": "a calculated one from the Open Quantum Materials Database"}, "values": {"host_band_gap_eV": 1.4, "stable_charges": [1, 0], "transition_levels": [{"charges": "+1/0", "above_valence_band_eV": null, "below_conduction_band_eV": null}]}, "ground_state": {"method": "r²SCAN", "program": "our DFT code", "energy_above_hull_meV_per_atom": 0, "magnetic_order": "none"}, "notes_on_the_results": {"notes": ["VASP then ran HSE06 on three of the defect's structures and on the perfect cell, with the atoms held. Those are the states that were stable in r²SCAN or might become so, and the hybrid hasn't tested any other charge. The valence-band top is the perfect cell's highest level, moved by r²SCAN's step from its k-point to the true top, and the gap of 1.4 eV is HSE06's by our DFT code. These values leave out spin–orbit coupling, which narrows the ground state's gap by 0.13 eV.", "A carrier is widely spread in the hybrid. In so small a cell its exchange with itself and the size correction then make its level too deep, so that isn't settled.", "As the Fermi level rises through the gap, the defect's charge goes from +1 to 0. (+1/0) isn't settled, and came out 1.29 eV above the valence-band top and 0.11 eV below the conduction-band bottom. No negative state was found to be stable in the gap (though the crossing (0/−1) lies only 0.13 eV inside the conduction band).", "Counting from the valence-band top, the study from r²SCAN's energies, in the same gap, has (+1/0) at 1.28 eV.", "At a charge of +1, it has 4 Pt at 2.75 Å and 6 Zr at 3.13 to 3.21 Å, where Sb had 4 Pt at 2.74 Å and 6 Zr at 3.15 to 3.21 Å. At a charge of 0, with one unpaired electron, it has 4 Pt at 2.74 Å and 6 Zr at 3.14 to 3.22 Å, where Sb had 4 Pt at 2.74 Å and 6 Zr at 3.15 to 3.21 Å.", "At a charge of 0 a carrier has a wide orbital, which in so small a cell gains up to 0.11 eV too much by exchange with itself, so it may be bound that much less.", "This method has missed carriers that trap themselves on low-spin Co in its oxides, so it may miss one on Pt here, and a level near a band edge may in truth be deeper. At a charge of −1 the extra electrons spread widely from each of the search's usual starting structures that settled in PBEsol, whose conduction band lies too low. So four distorted starting structures were relaxed again at a k-point where that band lies 0.15 eV higher. The lowest structure that kept those electrons localised gave no such state back at the usual k-point, with its atoms held. A DX centre isn't ruled out."], "on_the_method": {"known_error": "Twenty donors' levels were 0.13 eV from measured ones on average, but the eight deeper than 0.1 eV were 0.3 off and the worst 1.2."}}, "run_times": {"this_property": ["Our DFT code, r²SCAN single point (12 atoms, 36 k-points): 10 s on 4 vCPUs (AMD EPYC).", "Our DFT code, HSE06 single point with band energies (12 atoms, 75 k-points, bands at 2 k-points): 2.3 min on 16 vCPUs (AMD EPYC).", "Our DFT code, r²SCAN single point with band energies (12 atoms, 75 k-points, bands at 4 k-points): 13 s on 4 vCPUs (AMD EPYC).", "Our DFT code, r²SCAN DFPT Γ-point phonons, permittivity and Born charges with their ground state (12 atoms, 5×5×5 k-mesh, further k-points of its own for the field's response): 69 s on 16 vCPUs (AMD EPYC).", "pydefect, finite-size charge corrections, 13 runs: 2 to 3 s each on 4 vCPUs (AMD EPYC), summing to 31 s.", "Its runs, timed or not, include those on the perfect crystal, and the semilocal search for the defect's structures."]}}